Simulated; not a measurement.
{"material": "amorphous Sr₀.₇Al₀.₃O₀.₈₄N₀.₂₁ on 4H-SiC", "family": "amorphous insulators on GaN and silicon carbide", "design": {"channel": "4H-SiC", "host": "Sr", "guest": "Al", "share": 0.3, "nitrogen": 0.2}, "what": "band alignment of amorphous Sr₀.₇Al₀.₃O₀.₈₄N₀.₂₁ on 4H-SiC(0001)", "method": "The line-up is the mean of 10 stacks in r²SCAN, and the insulator's edges are the median of 6 vibrating cells in dielectric-dependent PBE0. All were quenched with the learned potential PET-MAD. The channel's edges are HSE06's, with spin–orbit coupling. The code is our DFT code, but for the channel's lattice and spin–orbit shift and the permittivity, which are VASP's. The interfaces are abrupt, with no interlayer. A stack has a gap if r²SCAN gives it over 0.3 eV at its one k-point. The others are averaged in, and the barriers are unsound if they are the majority. VASP is version 6.6.1, in our patched build r9 for the channel, and our patched build r10 for the permittivity. Stacks and cells of the glass are tested by their structures, with limits of our own, and those that fail are left out of the means. A stack fails if no chain of bonds leads through its insulator, if it holds a molecule of N₂, or if it partly crystallised. A cell of the glass fails for either of the last two reasons, and also counts as partly crystallised if neighbouring cations' bond-order vectors q₆ overlap by over 0.5 on average. One with a bond between two anions is also run in r²SCAN on 2×2×2 k-points, and fails unless it has a gap of at least 0.5 eV there. Any that fail several tests are counted under only one. The method's own check against measurements was made without these tests. PET-MAD gives forces in two ways, as the gradient of its energy and by a quicker direct prediction, which needn't agree with it. The glass alone was quenched with the gradient. The stacks, and the glasses in the method's own check against measurements, were quenched with the direct forces. On average, the middles of the stacks' films are 84% as dense as the glass. The optical permittivity is from r²SCAN in VASP.", "check_against_measurements": {"summary": "Barriers for holes were compared with 18 photoemission values from three groups, mostly of simple oxides on GaN. A change of insulator within one group's values was 0.63 eV off, against 1.03 eV for predicting no change, but among the metal oxides alone it was hardly better than predicting no change. Barriers for electrons failed the same check (1.6 eV off, no better than no change), and oxynitrides, the interface's own dipole and the other properties are unchecked.", "properties": {"barrier for holes": {"bar": "missed, with an error in a change of 0.63 eV, where 0.5 was allowed and predicting no change gives 1.03", "least_change_taken_as_resolved": "0.65 eV"}}, "failed": {"barrier for electrons": "an error in a change of 1.63 eV, against a bar of 0.50 and 1.60 for predicting no change"}}, "known_limit": "Against 12 measured cases on GaN and SiC, ten of this method's conduction edges were within about 0.8 eV, as often high as low. MgO's was about 3 eV too low, and that of an oxide of Al and Ti 1.5 eV too high. So a change in the barrier for electrons between insulators was no better than predicting none.", "caveats": ["By our own rule, a cell is partly crystallised if its cations' strongest Bragg peak is over half a perfect crystal's. Glassy ones have 0.15 to 0.4 of it, and some lie between.", "The hybrid's gaps of these glasses can miss those of real films by about 2 eV either way. Silica's is 9.9 eV against a measured 8.9 (Afanas'ev and Stesmans, 2000), and MgO's barriers on GaN are 2.3 eV for holes and 0.1 for electrons, against a measured 1.2 and 2.8 (Supardan and colleagues, 2019)."], "percent_of_stacks_with_a_gap": 70.0, "channel_gap_ev": 3.137, "values": {"electron_barrier_ev": -0.354, "hole_barrier_ev": 0.569, "insulator_gap_ev": 3.352, "density_g_cm3": 4.098, "optical_permittivity": 3.549}, "standard_errors_of_sampling": {"electron_barrier_ev": 0.269, "hole_barrier_ev": 0.264, "insulator_gap_ev": 0.105, "density_g_cm3": 0.034, "optical_permittivity": 0.015}, "tests_of_the_structures": {"stacks": {"calculated": 10, "passed": 10}, "cells_of_the_glass": {"calculated": 6, "passed": 6}}, "definitions": "The barrier for holes is the channel's valence edge less the insulator's, and that for electrons is the insulator's conduction edge less the channel's. By our own rule, the glass's valence edge passes over one filled level for every 20 anions, which in oxides usually puts it 0.2 to 0.7 eV under the highest, and with nitrogen can put it further. Its conduction edge passes over up to as many empty levels that are spread over fewer than ten atoms.", "run_times": ["r²SCAN and HSE06 on the channel's crystal in our DFT code (8 atoms): 8 s on 16 vCPUs (Intel Xeon).", "melt and quench of the insulator on the channel with PET-MAD, 10 runs (281 atoms): 626 to 1,170 s each on 16 vCPUs (AMD EPYC, Intel Xeon).", "r²SCAN relaxation of the stack in our DFT code, 10 runs (377 atoms): 323 to 743 s each on 16 vCPUs (AMD EPYC, Intel Xeon).", "melt, quench and vibrations of the glass with PET-MAD, on its energy's gradient, 6 runs (110 atoms): 2,585 to 3,644 s each on 4 vCPUs (AMD EPYC).", "r²SCAN relaxation of the glass in our DFT code, 6 runs (110 atoms): 165 to 582 s each on 16 vCPUs (AMD EPYC, Intel Xeon).", "levels of the glass in our DFT code, once with HSE06 and twice with dielectric-dependent PBE0, 6 runs (110 atoms): 244 to 824 s each on 16 vCPUs (AMD EPYC, Intel Xeon)."]}